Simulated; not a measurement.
{"series": "Capture at the levels of Mg_Hf–Nb_Hf in monoclinic HfO₂", "what_changes": "the charge", "about": "These values are gathered from the members' own records, and the series may have further members that aren't given here. A pair of members is compared in the methods that have both. The methods disagree on it if two put it in opposite orders, each by more than any stated margin, and it's otherwise too close to tell if one is within that margin. Signs are counted likewise. A percentage is null where the mean size is within the margin. Agreement between methods doesn't show that they're right.", "quantities": [{"quantity": "the level above the valence band, in eV", "methods_and_checks": ["DFT, in supercells of 120 to 224 sites, with the screened hybrid HSE06, r²SCAN with 1/ε∞ of exact exchange (DD-r²SCAN), the middle-range hybrid HISS and plain r²SCAN. Each has its own band edges and its own curves, along the line between the two charges' minima. A small v is a vacancy. HSE06's levels passed their lab check, missing 55 measured ones, mostly in Si, Ge and GaN, by 0.13 eV on average (10% of the gap), while HISS's and r²SCAN's failed it. HSE06's differences within a host missed by 0.14 eV, nearly their own mean size, its only three in oxides were about 0.4 eV too shallow, and no gate oxide or silicon nitride was checked."], "members": [{"member": "(0/-1)", "note": "0 is never the stable charge.", "HSE06": 0.86, "DD-r²SCAN": 1.37, "HISS": 1.44, "r²SCAN": 0.19}, {"member": "(-1/-2)", "HSE06": 4.28, "DD-r²SCAN": 4.64, "HISS": 4.67, "r²SCAN": 3.64}, {"member": "(-2/-3)", "note": "Its own record has further notes.", "HSE06": 5.04, "DD-r²SCAN": 5.39, "HISS": 5.59, "r²SCAN": 4.24}], "agreement": {"margin": 0.03, "all methods": {"on_each_member's_sign": {"agree": 3, "disagree": 0}, "on_each_pair's_order": {"agree": 3, "disagree": 0}}, "DD-r²SCAN against HSE06": {"on_each_member's_sign": {"agree": 3, "disagree": 0}, "on_each_pair's_order": {"agree": 3, "disagree": 0}, "mean_difference": 0.407, "mean_absolute_difference_as_percent_of_the_mean_size": 12.0, "mean_absolute_difference_in_changes_between_members_as_percent_of_their_mean_size": 3.8}, "HISS against HSE06": {"on_each_member's_sign": {"agree": 3, "disagree": 0}, "on_each_pair's_order": {"agree": 3, "disagree": 0}, "mean_difference": 0.507, "mean_absolute_difference_as_percent_of_the_mean_size": 14.9, "mean_absolute_difference_in_changes_between_members_as_percent_of_their_mean_size": 4.5}, "r²SCAN against HSE06": {"on_each_member's_sign": {"agree": 3, "disagree": 0}, "on_each_pair's_order": {"agree": 3, "disagree": 0}, "mean_difference": -0.703, "mean_absolute_difference_as_percent_of_the_mean_size": 20.7, "mean_absolute_difference_in_changes_between_members_as_percent_of_their_mean_size": 3.8}}}, {"quantity": "the mean of the two charges' relaxation energies, in eV", "methods_and_checks": ["DFT, in supercells of 120 to 224 sites, with the screened hybrid HSE06, r²SCAN with 1/ε∞ of exact exchange (DD-r²SCAN), the middle-range hybrid HISS and plain r²SCAN. Each has its own band edges and its own curves, along the line between the two charges' minima. A small v is a vacancy. These missed their lab check: 20 in HSE06, mostly in GaN, were too large by 0.17 eV on average (53% of their mean), as an offset and not a factor, though changes within a host were good to 28%."], "members": [{"member": "(0/-1)", "note": "0 is never the stable charge. HSE06's, DD-r²SCAN's and r²SCAN's rest on an extended curve.", "HSE06": 1.27, "DD-r²SCAN": 1.42, "HISS": 1.52}, {"member": "(-1/-2)", "HSE06": 0.94, "DD-r²SCAN": 0.98, "HISS": 1.03, "r²SCAN": 0.85}, {"member": "(-2/-3)", "note": "Its own record has further notes.", "HSE06": 0.88, "DD-r²SCAN": 0.94, "HISS": 0.99, "r²SCAN": 0.77}]}, {"quantity": "the classical barrier to capturing an electron, in eV, where the level is in the gap and the curves give one under 2.5", "methods_and_checks": ["DFT, in supercells of 120 to 224 sites, with the screened hybrid HSE06, r²SCAN with 1/ε∞ of exact exchange (DD-r²SCAN), the middle-range hybrid HISS and plain r²SCAN. Each has its own band edges and its own curves, along the line between the two charges' minima. A small v is a vacancy. These missed their lab check: half of 16 in HSE06 were 0.12 to 2.3 eV where the measured activation energy is under 0.09, so a high one doesn't show that the real capture is slow."], "members": [{"member": "(0/-1)", "note": "0 is never the stable charge. r²SCAN's rests on an extended curve."}, {"member": "(-1/-2)", "note": "DD-r²SCAN's and r²SCAN's rest on an extended curve.", "HSE06": 0.07, "r²SCAN": 0.0}, {"member": "(-2/-3)", "note": "Its own record has further notes.", "HSE06": 0.01, "DD-r²SCAN": 0.02, "HISS": 0.0, "r²SCAN": 0.06}]}]}